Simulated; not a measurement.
{"formula": "Sc5Co4Au", "space_group": "P4/mmm", "property": "magnetocrystalline anisotropy and orbital moments", "method": {"name": "r²SCAN with spin–orbit coupling, in the projected form, by second variation, summed by tetrahedra", "program": "dft", "known_error": "On 20 ferromagnetic metals in our tests, given their measured structures and orders, it had the measured easy direction for 16 and the anisotropy constant within a factor of two for 10, but another order can reverse its sign. r²SCAN has no unique form for spins that can tilt. On 60 random magnets with small cells, in the DFT code but with smearing, older PAW data and coarser k-meshes, the spin–orbit part in its multicollinear form, which we trust less, differed from the projected form's by a median of 21%, and had the other sign for 6. In the projected form, second variation came within 10% of self-consistent runs for 56 of the 58 of those that had both."}, "notes": ["With so heavy an element, second variation can be a third off a self-consistent result.", "The anisotropy is for 0 K, and includes the dipolar energy. We haven't tested the orbital moments against measurements.", "The remaining notes are on the crystal's structure and ground state.", "r²SCAN puts the magnetic metals Cr, Fe and Co too low in energy beside many of their compounds, so one that has been made can seem unstable, most of all where that element is among its competing phases.", "r²SCAN can give a metal moments that are too large, or that the real one lacks, and can choose the wrong order."], "caution": "The crystal's structure or ground state is in some doubt; see the notes after the results.", "values": {"anisotropy_constant_MJ_per_m3": -0.047, "anisotropy_energy_meV_per_magnetic_atom": -0.012, "easy_plane_at_right_angles_to": "c", "direction_is_clear_of_the_k_point_error": false, "orbital_moments_μB": {"spins along c": {"Sc1": -0.011, "Sc2": -0.008, "Sc3": -0.006, "Co1": 0.041, "Co2": 0.045}, "spins along a": {"Sc1": -0.009, "Sc2": -0.01, "Sc3": 0.0, "Co1": 0.042, "Co2": 0.051}}}, "structure": {"cell": {"a": 3.169, "c": 16.251}, "sites": [["Sc", "1a", 0, 0, 0], ["Sc", "2g", 0, 0, 0.1918], ["Sc", "2g", 0, 0, 0.3841], ["Co", "2h", 0.5, 0.5, 0.0968], ["Co", "2h", 0.5, 0.5, 0.2923], ["Au", "1d", 0.5, 0.5, 0.5]], "relaxed_in": "r²SCAN", "starting_structure": "a calculated one from the Open Quantum Materials Database"}, "ground_state": {"method": "r²SCAN", "program": "dft", "energy_above_hull_meV_per_atom": 4, "magnetic_order": "antiferromagnetic", "kind_of_order_is_decided_in_this_method": false}, "notes_on_the_results": {"notes": ["In the calculated order, spins are parallel out to 6.34 Å, and opposed in all of the Co2–Co2 pairs at 6.75 Å and in none of the Co1–Co2 pairs at 7.07 Å. An element's sites are numbered as they come in the structure. The real crystal's pattern can be another.", "Spin–orbit coupling is added to the collinear state by second variation. In r²SCAN the spin moments within atomic spheres are Sc1 ±0.41, Sc2 ±0.38, Sc3 ±0.24, Co1 ±1.21, Co2 ±1.31 μB. The magnetic atoms are taken to be those of Co1 and Co2.", "The spins come out lying in the plane at right angles to c. Along c they cost 0.0118 meV per magnetic atom more, so K = −0.047 MJ/m³, to within about 0.109 from the k-points and how they are summed. K is too near its error, so which direction is easier isn't settled.", "In meV per magnetic atom, the energy along a less that along c is made of −0.0179 from spin–orbit coupling in second variation with smearing, +0.0082 from removing the smearing and −0.0021 from the dipolar fields between the atoms (without a sample's shape). Half the change in each element's spin–orbit energy is Sc +0.0033, Co −0.0224, Au +0.0085. That splits what two elements cause together equally between them, and would add up to the first part if second order were exact. Here the shares add up to −0.0106, which is far from it, so they are at best a rough guide to which element causes the anisotropy.", "Orbital moments are means over a site's atoms, projected on orthogonalised (Löwdin) atomic orbitals, in second variation, and positive where parallel to the atom's spin.", "The dipolar part is summed over the spin density of the run without spin–orbit coupling. It leaves out each atom's field on itself, taking an atom to be all the points that lie nearest to it.", "In its projected form, r²SCAN sees the spin density only along the direction that is being tested, so a tilt of the spins away from that direction has no exchange field.", "The finest k-mesh has 4,374 points. The directions' energies are summed on it by tetrahedra, which have no smearing but converge more slowly with the k-mesh. The density, the spin and orbital moments and the elements' shares have a Gaussian smearing of 0.1 eV. The PAW data and the cutoff, of 561 eV, are the defaults of the DFT code.", "The remaining notes are on the crystal's structure and ground state.", "The magnetic order is undecided, since the lowest states are too close to rank with confidence.", "A further run with spin–orbit coupling ended with markedly other moments than the ground state's, which may or may not be the coupling's doing."]}, "run_times": {"this_property": ["r²SCAN single point (20 atoms, 162 k-points, spin-polarised): 44 s on 8 vCPUs (Intel Xeon).", "NumPy and SciPy, dipolar sum over the spin density: 10 s on 8 vCPUs (Intel Xeon).", "r²SCAN single point with force-theorem magnetic anisotropy, continued from the converged state, 3 runs (20 atoms, 162 k-points, spin-polarised): from 6.0 min (1,296-point k-mesh for the non-self-consistent bands) to 20 min (4,374-point k-mesh for the non-self-consistent bands) on 8 vCPUs (Intel Xeon), summing to 33 min.", "Together these used 4.5 vCPU-hours."]}}